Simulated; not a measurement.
{"formula": "TiNi7", "space_group": "P-6m2", "property": "orbital make-up of the electronic states", "method": {"name": "r²SCAN, with Löwdin's projections of the states", "program": "our DFT code", "known_error": "In our tests on 61 crystals, our DFT code and VASP agreed within 0.05 eV on a centre and 1 point on a share nine times in ten, but another choice of orbitals often changes a share by 10 to 60% of itself, and typically moves a centre by 0.1 eV, or by 0.3 for an early metal's d and 0.7 for a metal's p."}, "notes": ["Our DFT code projects the states on free atoms' orbitals, made orthogonal by Löwdin's method, and our own script averages over energy, so counts and shares are approximate.", "A shell's centre is the mean energy of the middle 80% of its filled states, over all its element's atoms, and its marks are the means around their 10% and 90% points. Its count includes its share of the bonds, so a formally empty shell has one too.", "Energies are from the Fermi level, and states are counted down to −12 eV, or −17 for Ti 3d. A shell may have gaps between its marks, so its centre is a mean and needn't be a level. Weight in a distant band can pull a mark far out, and the centre too.", "Densities of states are of both spins, and are converged to about 5%, except beside narrow peaks and in dips. Those at the Fermi level are averaged over about 0.1 eV, so beside a steep edge they take in its tail.", "The rest of the states lies in shells that aren't named, such as most elements' outer s, or in no orbital, as between the atoms. Most metals' empty p shells aren't projected on, so their neighbours' counts and shares take in part of that weight.", "The remaining notes are on the crystal's structure and ground state.", "r²SCAN can give a metal moments that are too large, or that the real one lacks, and can choose the wrong order."], "values": {"filled_shells": {"Ti 3d": {"electrons_per_atom": 3.0, "centre_eV": -2.86, "lower_mark_eV": -4.8, "upper_mark_eV": -0.9}, "Ni 3d": {"electrons_per_atom": 8.8, "centre_eV": -2.17, "lower_mark_eV": -4.0, "upper_mark_eV": -0.6}}, "states_at_the_fermi_level_per_eV_per_atom": 1.48, "mean_states_per_eV_per_atom_in_ranges_from_the_fermi_level": {"−1.5 to 0 eV": 1.8, "−0.3 to 0 eV": 1.37, "0 to 0.3 eV": 1.01, "0 to 1.5 eV": 0.75}, "shares_at_the_fermi_level_percent": {"Ni 3d": 92, "Ti 3d": 3, "the rest": 6}, "states_at_the_fermi_level_per_eV_per_atom_of_its_element": {"Ti 3d": 0.32, "Ni 3d": 1.55}}, "structure": {"cell": {"a": 4.994, "c": 4.061}, "sites": [["Ti", "1a", 0, 0, 0], ["Ni", "1d", "1/3", "2/3", 0.5], ["Ni", "3j", 0.4985, 0.5015, 0], ["Ni", "3k", 0.8283, 0.1717, 0.5]], "relaxed_in": "r²SCAN", "starting_structure": "a calculated one from the Alexandria database"}, "ground_state": {"method": "r²SCAN", "program": "our DFT code", "energy_above_hull_meV_per_atom": 87, "magnetic_order": "ferromagnetic"}, "notes_on_the_results": {"notes": ["Within 1.5 eV of the Fermi level the density of states, per eV and atom and averaged over about 0.1 eV, is highest (2.63) at the lower end of that range. Within 1.5 eV of the Fermi level it is lowest (0.47) at +0.45 eV."]}, "run_times": {"this_property": ["Our DFT code, r²SCAN single point with density of states (8 atoms, 576 k-points, 3,600-point k-mesh for the density of states, spin-polarised): 57 s on 16 vCPUs (AMD EPYC)."]}}